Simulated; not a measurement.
{"formula": "Mg2Au", "space_group": "Pnma", "property": "shifts of the vibrations at Γ with pressure", "method": {"name": "harmonic modes at Γ, from force constants by perturbation theory in r²SCAN, in cells with 2% less and more volume, with the shape and atoms relaxed", "program": "The DFT code, with our own scripts for the modes and their slopes", "known_error": "In our only test on a metal, Sb, the slope was nearly twice the measured one, while in 14 insulators without moments, half of 62 measured slopes, all under 10 cm⁻¹ per GPa, were met within 0.4."}, "notes": ["A Grüneisen parameter is −d ln ν/d ln V, and a slope is that times the frequency over the bulk modulus, both at zero pressure and 0 K.", "Under 50 cm⁻¹ neither a Grüneisen parameter nor a slope counts as a value, since a small error in the forces can change them much.", "In our tests, two codes' Grüneisen parameters differed by up to 0.15 for lines above 170 cm⁻¹, and mostly by up to 0.4 for those from 90 to 150, and none under 90 was compared. For a line near 90 cm⁻¹ that pressure softens fast, they were −5.9 and −4.4.", "In our tests on 20 non-magnetic metals in r²SCAN, 1.5 times the k-points along each axis changed the highest line's Grüneisen parameter by 3% or less in 18, and by 10 and 14% in the other two.", "The k-points can move a metal's low modes far: in our tests a denser mesh raised one by half in one metal, and made a large imaginary one real in another.", "Wavevectors q are in the reciprocal axes of the conventional cell.", "The values leave out spin–orbit coupling."], "caution": "Some of these results are doubtful; see the notes after them.", "values": {"highest_mode_slope_cm-1_per_GPa": 9.8, "highest_mode_gruneisen_parameter": 2.0, "least_gruneisen_parameter_of_modes_from_50_cm-1": -0.5, "modes": [{"frequency_cm-1": 45, "symmetry": "Ag", "allowed_in": "Raman", "gruneisen_parameter": null, "slope_cm-1_per_GPa": null, "kinetic_energy_and_motion": "Au 90%"}, {"frequency_cm-1": 47, "symmetry": "B1u", "allowed_in": "infrared", "gruneisen_parameter": null, "slope_cm-1_per_GPa": null, "kinetic_energy_and_motion": "Au 92%"}, {"frequency_cm-1": 52, "symmetry": "Au", "allowed_in": "neither Raman nor infrared", "gruneisen_parameter": 1.8, "slope_cm-1_per_GPa": 1.6, "kinetic_energy_and_motion": "Au 92%"}, {"frequency_cm-1": 64, "symmetry": "B2g", "allowed_in": "Raman", "gruneisen_parameter": -0.5, "slope_cm-1_per_GPa": -0.5, "kinetic_energy_and_motion": "Au 97%"}, {"frequency_cm-1": 64, "symmetry": "Ag", "allowed_in": "Raman", "gruneisen_parameter": -0.3, "slope_cm-1_per_GPa": -0.3, "kinetic_energy_and_motion": "Au 93%"}, {"frequency_cm-1": 66, "symmetry": "B3g", "allowed_in": "Raman", "gruneisen_parameter": 1.4, "slope_cm-1_per_GPa": 1.5, "kinetic_energy_and_motion": "Au 97%"}, {"frequency_cm-1": 73, "symmetry": "B1g", "allowed_in": "Raman", "gruneisen_parameter": 1.3, "slope_cm-1_per_GPa": 1.6, "kinetic_energy_and_motion": "Au 98%"}, {"frequency_cm-1": 74, "symmetry": "B3u", "allowed_in": "infrared", "gruneisen_parameter": 1.2, "slope_cm-1_per_GPa": 1.5, "kinetic_energy_and_motion": "Au 94%"}, {"frequency_cm-1": 85, "symmetry": "B2g", "allowed_in": "Raman", "gruneisen_parameter": 0.8, "slope_cm-1_per_GPa": 1.1, "kinetic_energy_and_motion": "Au 99%"}, {"frequency_cm-1": 141, "symmetry": "Ag", "allowed_in": "Raman", "gruneisen_parameter": 0.3, "slope_cm-1_per_GPa": 0.7, "kinetic_energy_and_motion": "Mg 91%"}, {"frequency_cm-1": 142, "symmetry": "B3u", "allowed_in": "infrared", "gruneisen_parameter": 0.8, "slope_cm-1_per_GPa": 2.0, "kinetic_energy_and_motion": "Mg 77%, Au 23%"}, {"frequency_cm-1": 154, "symmetry": "B1u", "allowed_in": "infrared", "gruneisen_parameter": 1.5, "slope_cm-1_per_GPa": 3.9, "kinetic_energy_and_motion": "Mg 83%, Au 17%"}, {"frequency_cm-1": 170, "symmetry": "B2u", "allowed_in": "infrared", "gruneisen_parameter": 1.96, "slope_cm-1_per_GPa": 5.5, "kinetic_energy_and_motion": "Mg 81%, Au 19%"}, {"frequency_cm-1": 173, "symmetry": "B1g", "allowed_in": "Raman", "gruneisen_parameter": 1.53, "slope_cm-1_per_GPa": 4.4, "kinetic_energy_and_motion": "Mg 100%"}, {"frequency_cm-1": 174, "symmetry": "Ag", "allowed_in": "Raman", "gruneisen_parameter": 1.35, "slope_cm-1_per_GPa": 3.9, "kinetic_energy_and_motion": "Mg 97%"}, {"frequency_cm-1": 175, "symmetry": "B2g", "allowed_in": "Raman", "gruneisen_parameter": 1.97, "slope_cm-1_per_GPa": 5.8, "kinetic_energy_and_motion": "Mg 99%"}, {"frequency_cm-1": 179, "symmetry": "B1u", "allowed_in": "infrared", "gruneisen_parameter": 1.39, "slope_cm-1_per_GPa": 4.1, "kinetic_energy_and_motion": "Mg 92%"}, {"frequency_cm-1": 183, "symmetry": "B3u", "allowed_in": "infrared", "gruneisen_parameter": 1.74, "slope_cm-1_per_GPa": 5.3, "kinetic_energy_and_motion": "Mg 98%"}, {"frequency_cm-1": 197, "symmetry": "Au", "allowed_in": "neither Raman nor infrared", "gruneisen_parameter": 1.79, "slope_cm-1_per_GPa": 5.9, "kinetic_energy_and_motion": "Mg 93%"}, {"frequency_cm-1": 197, "symmetry": "B3g", "allowed_in": "Raman", "gruneisen_parameter": 1.75, "slope_cm-1_per_GPa": 5.7, "kinetic_energy_and_motion": "Mg 100%"}, {"frequency_cm-1": 216, "symmetry": "B3u", "allowed_in": "infrared", "gruneisen_parameter": 0.79, "slope_cm-1_per_GPa": 2.8, "kinetic_energy_and_motion": "Mg 99%"}, {"frequency_cm-1": 219, "symmetry": "B2g", "allowed_in": "Raman", "gruneisen_parameter": 0.92, "slope_cm-1_per_GPa": 3.4, "kinetic_energy_and_motion": "Mg 98%"}, {"frequency_cm-1": 230, "symmetry": "B2g", "allowed_in": "Raman", "gruneisen_parameter": 1.79, "slope_cm-1_per_GPa": 6.9, "kinetic_energy_and_motion": "Mg 99%"}, {"frequency_cm-1": 235, "symmetry": "Au", "allowed_in": "neither Raman nor infrared", "gruneisen_parameter": 1.62, "slope_cm-1_per_GPa": 6.3, "kinetic_energy_and_motion": "Mg 99%"}, {"frequency_cm-1": 246, "symmetry": "Ag", "allowed_in": "Raman", "gruneisen_parameter": 1.11, "slope_cm-1_per_GPa": 4.5, "kinetic_energy_and_motion": "Mg 97%"}, {"frequency_cm-1": 257, "symmetry": "B2u", "allowed_in": "infrared", "gruneisen_parameter": 1.79, "slope_cm-1_per_GPa": 7.7, "kinetic_energy_and_motion": "Mg 100%"}, {"frequency_cm-1": 259, "symmetry": "B3g", "allowed_in": "Raman", "gruneisen_parameter": 1.13, "slope_cm-1_per_GPa": 4.9, "kinetic_energy_and_motion": "Mg 97%"}, {"frequency_cm-1": 260, "symmetry": "B1u", "allowed_in": "infrared", "gruneisen_parameter": 2.71, "slope_cm-1_per_GPa": 11.8, "kinetic_energy_and_motion": "Mg 100%"}, {"frequency_cm-1": 262, "symmetry": "Ag", "allowed_in": "Raman", "gruneisen_parameter": 1.24, "slope_cm-1_per_GPa": 5.4, "kinetic_energy_and_motion": "Mg 98%"}, {"frequency_cm-1": 262, "symmetry": "B3u", "allowed_in": "infrared", "gruneisen_parameter": 1.27, "slope_cm-1_per_GPa": 5.5, "kinetic_energy_and_motion": "Mg 100%"}, {"frequency_cm-1": 275, "symmetry": "B1u", "allowed_in": "infrared", "gruneisen_parameter": 1.69, "slope_cm-1_per_GPa": 7.7, "kinetic_energy_and_motion": "Mg 98%"}, {"frequency_cm-1": 280, "symmetry": "B1g", "allowed_in": "Raman", "gruneisen_parameter": 1.39, "slope_cm-1_per_GPa": 6.5, "kinetic_energy_and_motion": "Mg 98%"}, {"frequency_cm-1": 293, "symmetry": "B2g", "allowed_in": "Raman", "gruneisen_parameter": 2.0, "slope_cm-1_per_GPa": 9.8, "kinetic_energy_and_motion": "Mg 100%"}], "bulk_modulus_GPa": 60, "percent_change_of_axes_for_1_percent_of_volume": {"a": 0.74, "b": 0.04, "c": 0.22}}, "structure": {"cell": {"a": 6.098, "b": 4.448, "c": 8.4}, "sites": [["Mg", "4c", 0.0387, 0.25, 0.2], ["Mg", "4c", 0.1712, 0.25, 0.562], ["Au", "4c", 0.227, 0.25, 0.8841]], "relaxed_in": "r²SCAN", "starting_structure": "a measured one from the Crystallography Open Database"}, "ground_state": {"method": "r²SCAN", "program": "dft", "energy_above_hull_meV_per_atom": 0, "magnetic_order": "none"}, "notes_on_the_results": {"notes": ["If it's really a metal, free electrons largely hide the infrared lines.", "Its harmonic spectrum, by frozen waves, leaves it unsettled whether any mode is imaginary. The lowest came out at 17i cm⁻¹ at q = (1/2, 1/4, 0)."]}, "run_times": {"this_property": ["r²SCAN relaxation in a fixed cell, 8 runs (12 atoms, 384 k-points): from 12 s (2 steps) to 28 s (4 steps) on 16 vCPUs (AMD EPYC), summing to 2.3 min.", "r²SCAN DFPT Γ-point phonons with their ground state, 3 runs (12 atoms, 384 k-points): 12 to 14 min each on 16 vCPUs (AMD EPYC), summing to 40 min.", "Together these used 11 vCPU-hours."]}}